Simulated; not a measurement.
{"formula": "SrV(PO4)2", "space_group": "C2/m", "property": "refractive index and optical absorption", "method": {"name": "r²SCAN+U by independent particles, moved to HSE06's gap, without excitons, local fields, phonons or spin–orbit coupling", "program": "dft", "known_error": "We have no test on magnets, and in our tests on 54 other crystals with direct gaps over 1.2 eV, it missed the refractive index measured below the gap by 3% on average."}, "notes": ["The onsets share the error of HSE06's gap. In our tests on seven magnetic oxides of Ti or V, HSE06's gap was 0.9 to 2.2 eV wider than the measured one.", "The remaining notes are on the crystal's structure and ground state.", "r²SCAN+U can choose the wrong magnetic order, or give one to a crystal that really has none.", "A U can give moments to a compound with one d electron that really has none, as it does the metal SrVO₃, and VO₂, whose ions really pair."], "caution": "Some of these results are doubtful; see the notes after them.", "structure": {"cell": {"a": 7.96, "b": 5.2, "c": 7.368, "beta": 94.61}, "sites": [["Sr", "2a", 0, 0, 0], ["V", "2c", 0, 0, 0.5], ["P", "4i", 0.3688, 0, 0.7158], ["O", "4i", 0.2277, 0, 0.5579], ["O", "4i", 0.3055, 0, 0.903], ["O", "8j", 0.0242, 0.2558, 0.3071]], "relaxed_in": "r²SCAN+U (U = 1 eV on V)", "starting_structure": "a calculated one from the Open Quantum Materials Database"}, "values": {"refractive_index_at_long_wavelengths": 1.82, "electronic_permittivity": 3.31, "refractive_index_at_589_nm": 1.87, "refractive_index_at_589_nm_by_polarisation": {"at 18° from c": 1.81, "nearly perpendicular to the ac plane": 1.81, "at 21° from a": 1.98}, "birefringence_at_long_wavelengths": 0.141, "birefringence_at_589_nm": 0.173, "abbe_number": 21, "onset_of_direct_absorption_at_1_per_μm_eV": 3.9, "onset_above_band_gap_eV": 0.76, "onset_of_direct_absorption_at_10_per_μm_eV": 4.1, "direct_absorption_at_589_nm_per_μm": 0, "efficiency_of_an_ideal_solar_cell_0.5_μm_thick_by_direct_absorption_percent": 0.8}, "ground_state": {"method": "r²SCAN+U", "program": "dft", "energy_above_hull_meV_per_atom": 0, "magnetic_order": "antiferromagnetic"}, "notes_on_the_results": {"notes": ["Every transition is moved up by 1.62 eV, which makes the least direct gap 3.19 eV, as in HSE06. The band gap in HSE06 is 3.14 eV, and without phonons nothing is absorbed between the two.", "The transition across r²SCAN+U's least direct gap is forbidden or nearly so: its Kane energy 2|p|²/m is under 0.01 eV. No transition at that point up to 3.0 eV higher has a mean Kane energy of 1 eV.", "Direct absorption that is under 1 per μm, but can still matter in a thick piece, begins at the least direct gap of 3.19 eV.", "Some polarisation reaches 1 per μm at 3.22 eV, but from 3.43 to 3.86 eV none does, and only at 4.02 eV do they all. The first polarisation lies at 17° from b and the last at 44° from a, 78° apart. In between, the strongest absorption falls back to 0.00 per μm, at 3.66 eV.", "Up to 10 eV, the mean ε₂, smoothed, has peaks of 2.9 at 4.7 eV, 2.1 at 5.7 eV, 1.8 at 7.1 eV and 1.9 at 8.4 eV.", "Sunlight (AM1.5G) offers 1.2 mA/cm² above the band gap of 3.14 eV, of which a film 500 nm thick on a mirror, with no reflection at its front, absorbs 0.3 by direct transitions. With only the radiative loss of a perfect absorber with that gap, a film's efficiency would be 0.8%. That is as uncertain as the absorption near the edge.", "The shift exceeds the gap that it corrects, so the strength of the absorption near the edge is uncertain. Where that absorption is strong, the index is uncertain too, even at long wavelengths. In a magnet one shift for all transitions is crude, and those within an ion's own shell, which colour many such crystals, are missing.", "A weaker band lies below the main absorption, and the onset at 1 per μm may be either's."]}, "run_times": {"this_property": ["HSE06 single point (24 atoms, 32 k-points, spin-polarised): 45 s on 16 vCPUs (AMD EPYC).", "r²SCAN+U single point with independent-particle optics, 2 runs (24 atoms, 128 k-points, spin-polarised): 42 s (1 k-point for the optics, 54 empty bands) and 25 min (88 empty bands) on 16 vCPUs (AMD EPYC).", "Together these used 7.0 vCPU-hours."]}}